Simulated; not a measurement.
{"formula": "CsAgB2Br8", "space_group": "P-3", "property": "effective masses", "method": {"name": "r²SCAN+rVV10 without spin–orbit coupling or phonons, as the bare bands' conductivity masses, averaged over each edge's carriers at 300 K", "program": "The DFT code and BoltzTraP2 26.3.1", "known_error": "In our tests against HSE06 with spin–orbit coupling, r²SCAN's mean masses were 8% off for the electrons of 12 semiconductors and 13% off for the holes of nine, which were mostly too light."}, "notes": ["A carrier's mass is the harmonic mean over directions.", "The distance to the next band is the least at one k-point, among the states within 0.1 eV of the edge.", "The remaining notes are on the crystal's structure and ground state.", "r²SCAN+rVV10 puts Cu's and Ag's filled d levels too high, so such a compound's gap is typically 1 to 2 eV too narrow, and can close."], "structure": {"cell": {"a": 6.418, "c": 9.384}, "sites": [["Cs", "1a", 0, 0, 0], ["Ag", "1b", 0, 0, 0.5], ["B", "2d", "1/3", "2/3", 0.2497], ["Br", "2d", "1/3", "2/3", 0.0348], ["Br", "6g", 0.0255, 0.375, 0.3193]], "relaxed_in": "r²SCAN+rVV10", "starting_structure": "a calculated one from the Alexandria database"}, "values": {"electron_mass_mₑ": 0.5, "electron_masses_by_direction_mₑ": {"in the ab plane": 0.52, "along c": 0.48}, "electron_density_of_states_mass_mₑ": 0.48, "effective_density_of_conduction_states_at_300_K_per_cm3": 8.2e+18, "conduction_bottom_at": "Γ", "distance_to_the_next_conduction_band_eV": 0.98, "hole_mass_mₑ": 2.8, "hole_masses_by_direction_mₑ": {"in the ab plane": 2.0, "along c": 12}, "hole_density_of_states_mass_mₑ": 9.3, "effective_density_of_valence_states_at_300_K_per_cm3": 7.1e+20, "valence_top_at": "L", "distance_to_the_next_valence_band_eV": 0.0}, "ground_state": {"method": "r²SCAN+rVV10", "program": "dft", "energy_above_hull_meV_per_atom": 10, "magnetic_order": "none"}, "run_times": {"this_property": ["r²SCAN+rVV10 single point with band energies, 6 runs (12 atoms, 24 k-points): from 6 s (bands at 38 k-points) to 17 s (bands at 320 k-points) on 16 vCPUs (Intel Xeon), summing to 72 s.", "r²SCAN+rVV10 single point with band energies (12 atoms, 24 k-points, bands at 1 k-point): 10 s on 4 vCPUs (Intel Xeon).", "BoltzTraP2, band interpolation and Boltzmann transport (12 atoms, 3 bands, 606 irreducible k-points): 15 s on 4 vCPUs (AMD EPYC).", "Together these used 21 vCPU-minutes."]}}